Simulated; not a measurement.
{"formula": "LaY2", "space_group": "C2/m", "property": "magnetic ground state among collinear orders", "method": {"name": "r²SCAN", "program": "dft", "known_error": "On metals with no moment on V to Ni or in an f shell in our tests, it told rightly whether a magnet has a net moment or is an antiferromagnet in 4 of 7, gave moments to 7 of 18 that have no magnetic order, and made weak magnets' moments several times too large. Its competing phases and elements may have used any of our builds. Put on one zero, their energies agreed within 0.13 meV per atom in nine of ten, but about one magnetic run in fifty ended in another state."}, "notes": ["The moments are spins alone, and a site's is that within a sphere whose radius is about 0.4 of its atom's shortest bond.", "A label such as Y1 counts that element's sites, in the structure's order.", "r²SCAN can give a metal moments that are too large, or that the real one lacks, and can choose the wrong order."], "caution": "Some of these results are doubtful; see the notes after them.", "structure": {"cell": {"a": 13.443, "b": 3.709, "c": 8.767, "beta": 103.04}, "sites": [["La", "4i", 0.0197, 0, 0.3054], ["Y", "4i", 0.2953, 0, 0.3578], ["Y", "4i", 0.3604, 0, 0.9725]], "relaxed_in": "r²SCAN", "starting_structure": "a calculated one from the Alexandria database"}, "values": {"magnetic_order": "antiferromagnetic", "kind_of_order_is_decided_in_this_method": true, "net_moment_μB_per_formula_unit": 0.0, "site_moments_μB": {"La": [0.2, -0.2], "Y1": [0.05, -0.05], "Y2": [0.35, -0.35]}, "list_of_orders": [{"order": "the ground state's order (spins opposed in none of the La–La pairs at 3.55 Å and all of the Y2–Y2 pairs at 3.57 Å)", "energy_meV_per_magnetic_atom": -11.8}, {"order": "spins opposed in all of the Y1–Y1 pairs at 3.54 Å, none of the La–La pairs at 3.55 Å, none of the Y2–Y2 pairs at 3.57 Å and all of the La–Y1 pairs at 3.63 Å", "energy_meV_per_magnetic_atom": -9.2}, {"order": "spins opposed in all of the Y1–Y1 pairs at 3.54 Å, none of the La–La pairs at 3.55 Å and none of the La–Y1 pairs at 3.63 Å (0.1 μB on Y)", "energy_meV_per_magnetic_atom": -5.8}, {"order": "spins opposed in none of the Y1–Y1 pairs at 3.54 Å, none of the La–La pairs at 3.55 Å and all of the La–Y1 pairs at 3.63 Å", "energy_meV_per_magnetic_atom": 0}]}, "ground_state": {"method": "r²SCAN", "program": "dft", "energy_above_hull_meV_per_atom": 25}, "notes_on_the_results": {"notes": ["By their coarse meshes of k-points, the list's energies can be several meV off.", "Spins are parallel out to 3.57 Å, and opposed in all of the Y2–Y2 pairs at 3.62 Å and in none at 3.67 Å. The spins form (100) layers 1.8 to 2.9 Å apart, three up and three down.", "This is the lowest state found from 27 collinear starts. The list's distances and energies, per magnetic atom, are from rougher runs with fewer k-points, on the structure relaxed from parallel spins. With the two compared states relaxed and with the full k-points, this state lies 15.4 meV per magnetic atom below the state that parallel spins led to. Some spins of a parallel start turned over by themselves, so there is no relaxed parallel state to compare with. One of the rougher runs did end with its spins parallel (0.2 μB on only half of the La), at −0.2 on the list's scale. The list leaves out further states, from −4.7 up. The atoms that count as magnetic here are all of the La and half of the Y."]}}